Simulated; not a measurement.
{"formula": "Sr2FeO4", "space_group": "I4/mmm", "property": "surface energy and work function", "of": {"face": "(1 0 1)", "termination": "half a plane of FeO, with O at 0.57 Å beneath it as cut"}, "method": {"name": "r²SCAN on a slab", "program": "dft", "known_error": "In our r²SCAN tests on four faces of Fe and Ni, work functions were 0.25 to 1.0 eV too low, and Fe's mean surface energy matched measurement; other magnets' are untested."}, "notes": ["The slab was started in the crystal's magnetic order, and no other was tried at the face.", "The surface stress is rough: in our test on one face of a metal, it went from 0.8 to 1.9 N/m with the mesh and the thickness.", "The moments are sizes, for each element's outermost atoms, however deep those lie. Each is within a sphere whose radius is about 0.4 of its atom's shortest bond, so a change in that bond at the face changes the value by that alone.", "The cut leaves half of one plane on each side, and a face that ends in a whole plane can have very different values.", "The cut breaks 24.1 Sr–O (2.60 to 2.72 Å) and 8.0 Fe–O (1.92 Å) bonds per nm², for the two new faces together.", "The slab's atoms weren't shaken in DFT, so any distortion that orders the orbitals at the face may have been missed. In our tests with a U on six faces whose ions have a choice of orbitals, shaking lowered two surface energies, by 12 and 23%.", "The slab is bare and stoichiometric. A learned potential (PET-OMat) chose its cut and starting positions, from which r²SCAN relaxed it. A reconstruction may have been missed, and no other thickness was tried.", "The remaining notes are on the crystal's structure and ground state.", "Without a U, r²SCAN can turn an insulating oxide or halide with moments into a metal.", "r²SCAN can give a metal moments that are too large, or that the real one lacks, and can choose the wrong order."], "caution": "Some of these results are doubtful; see the notes after them.", "structure": {"cell": {"a": 3.842, "c": 12.369}, "sites": [["Sr", "4e", 0, 0, 0.3577], ["Fe", "2a", 0, 0, 0], ["O", "4c", 0, 0.5, 0], ["O", "4e", 0, 0, 0.1556]], "relaxed_in": "r²SCAN", "starting_structure": "a calculated one from the Materials Project", "slab": {"atoms": 42, "thickness_A": 11.0, "surface_cell": {"a": 3.84, "b": 12.95, "gamma": 90.0}}}, "values": {"surface_energy_J_per_m2": 1.39, "work_function_eV": 4.54, "tensile_surface_stress_averaged_over_directions_N_per_m": 0.1, "outer_atoms_move_out_from_slab_middle_A": {"Fe": -0.09, "O": 0.2}, "moment_within_spheres_of_topmost_atoms_μB": {"Fe": 3.53}, "their_moment_within_spheres_in_the_crystal_μB": {"Fe": 3.14}}, "ground_state": {"method": "r²SCAN", "program": "dft", "energy_above_hull_meV_per_atom": 0, "magnetic_order": "ferromagnetic", "kind_of_order_is_decided_in_this_method": false}, "notes_on_the_results": {"notes": ["In r²SCAN+U (U = 2.5 eV on Fe) the crystal is a metal. Here it's relaxed and cut without the U, which our slabs keep only for closed shells, or for magnets with a clear gap. The slab's d or f electrons may still have settled in other orbitals than the crystal's, which isn't checked directly.", "Another cut of this face gives 1.39 J/m², as the mean of its two sides.", "The remaining notes are on the crystal's structure and ground state.", "The magnetic order is undecided, since the lowest states are too close to rank with confidence."]}, "run_times": {"this_property": ["The learned potential PET-OMat, first guess at the structure, which DFT may not use (7 atoms): 11 s on 4 vCPUs (AMD EPYC).", "The learned potential PET-OMat, screening and relaxations of candidate slabs, 3 runs (at most 96 atoms): from 55 s (1 face) to 3.1 min (13 faces) on 16 vCPUs (AMD EPYC), summing to 5.1 min.", "r²SCAN relaxation in a fixed cell, 4 runs (spin-polarised, cell with vacuum): from 15 s (14 atoms, 100 k-points, 4 steps) to 2.2 min (42 atoms, 30 k-points, 8 steps) on 16 vCPUs (AMD EPYC), summing to 5.7 min.", "r²SCAN single point, 5 runs (spin-polarised): from 17 s (14 atoms, 225 k-points, cell with vacuum) to 2.2 min (42 atoms, 75 k-points, cell with vacuum) on 16 vCPUs (AMD EPYC), summing to 7.1 min.", "r²SCAN single point, 3 runs (7 atoms, spin-polarised): from 36 s (2,475 k-points) to 3.0 min (2,400 k-points) on 4 vCPUs, summing to 5.4 min.", "r²SCAN single point with band energies (28 atoms, 100 k-points, bands at 26 k-points, spin-polarised, cell with vacuum): 2.3 min on 16 vCPUs (AMD EPYC).", "Together these used 5.7 vCPU-hours.", "These runs were for 4 cuts of its faces together."]}}